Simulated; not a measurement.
{"subject": "A step of wet etching: the Ge–H bond of GeH(GeH₃)₂–H, attacked in water by OH⁻ with N(CH₃)₄⁺, with 3 further water molecules", "context": "The cluster is a free molecule that stands for one site of germanium, with no lattice to hold it. The etchant is met in concentrated TMAH. Clusters and etchants are crossed systematically, so this needn't be a workable etch, and one step's rate isn't a film's etch rate.", "cluster_smiles": "[GeH3][GeH:1]([GeH3])[H:2]", "etchant_smiles": "[OH-:3].C[N+](C)(C)C", "numbered_atoms": "1 is the centre, 2 leaves it, and 3 or an atom like it attacks. Protons on N, O, S and halogens are free to move, so the names are of the starting forms.", "total_charge": 0, "method": {"search": "A learned potential (OrbMol-v2), with a correction for the solvent that we fitted to DFT, searched at random for the complexes, intermediates and saddles, with protons passing directly or by way of the other molecules. It kept only paths on which the named etchant breaks the named bond, though a water may bind the centre too, and which leave the cluster's other bonds whole. So an attack by another of the molecules, on another bond or on a capping group may be faster. Most of that search ran on a quicker network that we taught to copy the potential, which then refined the lowest. All structures are closed shells, so no path by way of radicals, or of the solid's own electrons and holes, was searched.", "structures_and_vibrations": "B3LYP-D4 in PySCF, in a C-PCM continuum of water with SMD's radii (but at least 2 Å for metals), then converged the lowest candidates, followed each saddle downhill to both its ends by relaxations in short steps, and gave the vibrations, by differences of its forces. Its basis is def2-SVP on H to F, and def2-TZVP on heavier atoms without the main groups' f functions, with diffuse functions on N, chalcogens and halogens. Every structure, vibration and energy here is from DFT or beyond. ", "energies": "Final energies are single points by PySCF, in the def2-TZVPD basis with density fitting, in SMD's continuum of water at 25 °C, with SMD18's radii for Br and I and at least 2 Å for each metal. Elements past Kr have def2's scalar-relativistic core potentials, and there is no other relativity, no spin–orbit coupling and no counterpoise correction. The second continuum is C-PCM, with 1.2 times the van der Waals radii (1.32 Å for H, and at least 2.4 Å for metals) and no surface tensions. The values in a vacuum are on the same structures. There most ions with two or more negative charges don't bind their last electrons, which only the basis holds in. CCSD(T) is a composite estimate of its basis limit in a vacuum, with ωB97M-V's solvation energy added: Hartree–Fock in quadruple zeta, MP2's correlation extrapolated from triple and quadruple zeta (both by PySCF), and Psi4's DLPNO-CCSD(T) less its local MP2 in triple zeta, with its normal cut-offs, but for a tight one on pairs and looser ones on triples. The bases are jun-cc-pV(n+d)Z for H, B to F and Al to Cl, cc-pwCVnZ for the d block, and aug-cc-pwCVnZ less its highest diffuse shell for the heavier p block, with core potentials from Cu on. The d block's outer cores and the heavier p block's d shells are correlated, and other cores are frozen. On 14 small reactions of ours, the local approximation was 0.014 eV (0.6% of their mean size) from canonical CCSD(T) on average, and at most 0.04 eV (3%), and bound every complex a little too weakly.", "charges_and_bond_orders": "Charges, Wiberg's bond orders (both in intrinsic atomic orbitals) and frontier levels are ωB97M-V's in SMD. Atoms are numbered by their lines in that point's own structure, and angles are in degrees.", "free_energies": "A free energy adds to each method's energy the zero-point and thermal terms of a rigid rotor and harmonic oscillator, with Grimme's free-rotor entropy for soft modes, at 1 mol/L. Each state is the lowest arrangement that was found for it, with no symmetry number or entropy of conformers, so values are for one bond. Changes of conformer and of hydrogen bonds, the moves of protons away from an intermediate's centre or within the reactants' and products' complexes, and a metal's uptake of water are all taken to be fast.", "barriers_and_rates": "The barrier is the largest rise in free energy along the path, from the separate reactants, their complex, or any intermediate that is reached before that rise's top. B3LYP-D4, with estimated thermal terms, judges which minima off the path are so reached. But where such a minimum seemed deep enough to raise the barrier, and its way in lay within about 30 kJ/mol of that top, ωB97M-V at 25 °C settles it for all methods. Every method's barrier is along the path that is lowest by ωB97M-V, which needn't be its own lowest. Rates are Eyring's, with no tunnelling or recrossing. The continuum is that of pure water at 25 °C at every temperature, which is a rough stand-in for a hot or concentrated bath, and its own entropy is counted in the energy. Bringing molecules together costs a gas's entropy here, so a barrier from the separate reactants probably grows too fast with temperature, by roughly 15 kJ/mol in 100 K, and these rates give no reliable activation energy."}, "known_errors": "These calculations missed their check against measurements, in every method. On 31 measured rates of molecules in water, ωB97M-V's barriers are 13 kJ/mol (17%) off on average, which is over a hundredfold in rate. It orders 49 of 53 clearly different pairs of molecules' rates rightly, but its differences are about as far off as the measured ones are large. Against 19 etch rates of Si, Ge and their compounds, each taken as one site's barrier, it's 27 kJ/mol (30%) off, and orders only 16 of 21 clear pairs rightly, so it doesn't predict selectivities. Its 22 activation energies are 30 kJ/mol (51%) too low on average. No molecule tested an oxidation, fluoride's attack on Si, or any bond of Si or Ge but Si–O, and nothing tested HfO₂, ZrO₂, a low-k film or any III–V compound but AlN. For bonds of Ge, ωB97M-V rightly makes SiGe slower than Si in TMAH, but with a barrier 40 kJ/mol (46%) too high. That of Ge in H₂O₂ is 57 (83%) too high, which wrongly makes it slower than Si there, though it really etches far faster. Water's own path also runs in such a bath, so a barrier above water's doesn't mean that this etchant slows the step. In our own tests, three new searches in place of the one, with an earlier and less thorough way of following them up, moved 102 barriers by 4 kJ/mol (6%) on average, 13 of them by over 10, and by at most 26. Converging and vibrating the structures again in a triple-zeta basis on every atom moved 21 smaller cases' barriers by 1.2 kJ/mol (1.4%) on average, and by at most 4. The forces leave out the grid's response. Adding it, on a finer grid, moved 34 structures' free energies by 0.3 kJ/mol on average (0.4% of a typical barrier), and by at most 3.", "separate_reactants": {"about": "The zero of every level is the cluster alone at 1 mol/L, and the etchant together with its waters at 1 mol/L, each in the continuum. That leaves out the coming together of C₄H₁₂N⁺ and OH⁻ from a dilute bath, whose free energy is +6 kJ/mol by ωB97M-V at 1 mol/L, from three waters round each.", "cluster": {"centre": "Ge2", "centre's_charge": 0.15, "centre's_neighbours": [{"atoms": "Ge2–H7", "group": "H, which leaves", "length_ang": 1.546, "bond_order": 0.97, "charge": -0.08}, {"atoms": "Ge2–Ge1", "group": "GeH₃", "length_ang": 2.437, "bond_order": 0.99, "charge": 0.28, "angle_from_the_leaving_atom": 110}, {"atoms": "Ge2–Ge3", "group": "GeH₃", "length_ang": 2.437, "bond_order": 0.99, "charge": 0.28, "angle_from_the_leaving_atom": 110}, {"atoms": "Ge2–H8", "group": "H", "length_ang": 1.546, "bond_order": 0.97, "charge": -0.08, "angle_from_the_leaving_atom": 107}], "highest_filled_eV": -9.348, "lowest_empty_eV": 1.337}, "etchant_with_its_waters": {"molecules": "C₄H₁₂N⁺ + OH⁻ + 3 H₂O", "highest_filled_eV": -9.823}}, "mechanism": "direct: no adduct of the new group was found to lie on the path", "lowest_path_found": [{"point": "the reactants' complex", "molecules": "C₄H₁₂N⁺ + Ge₃H₈ + OH⁻ + 3 H₂O", "free_energy_at_25_C_kJ_per_mol": {"ωB97M-V": 20.4, "PBE0-D3(BJ)": 19.8, "r²SCAN-D4": 23.1, "LC-ωPBE-D3(BJ)": 18.8, "ωB97M-V in C-PCM": 34.8}, "energy_without_thermal_terms_by_ωB97M-V_kJ_per_mol": -31.8, "centre": "Ge2", "centre's_charge": 0.14, "centre's_neighbours": [{"atoms": "Ge2–H4", "group": "H, which leaves", "length_ang": 1.544, "bond_order": 0.96, "charge": -0.09}, {"atoms": "Ge2–Ge1", "group": "GeH₃", "length_ang": 2.436, "bond_order": 1.0, "charge": 0.27, "angle_from_the_leaving_atom": 110}, {"atoms": "Ge2–Ge3", "group": "GeH₃", "length_ang": 2.436, "bond_order": 1.0, "charge": 0.27, "angle_from_the_leaving_atom": 110}, {"atoms": "Ge2–H17", "group": "H", "length_ang": 1.547, "bond_order": 0.97, "charge": -0.07, "angle_from_the_leaving_atom": 107}], "imaginary_modes_counted_as_real_per_cm": ["14i"]}, {"point": "held point 1", "what": "No lower saddle was found for this part, in which Ge2–O11 forms and Ge2–H4 breaks. In its place this is the structure relaxed with Ge2–H4 held apart, from which DFT falls to the bonded side when it's let go.", "force_left_on_that_bond_eV_per_ang": 0.1, "free_energy_at_25_C_kJ_per_mol": {"ωB97M-V": 109.5, "PBE0-D3(BJ)": 111.5, "r²SCAN-D4": 116.7, "LC-ωPBE-D3(BJ)": 111.6, "ωB97M-V in C-PCM": 125.0}, "energy_without_thermal_terms_by_ωB97M-V_kJ_per_mol": 64.5, "centre": "Ge2", "centre's_charge": 0.53, "centre's_neighbours": [{"atoms": "Ge2–H4", "group": "H, which leaves", "length_ang": 3.107, "bond_order": 0.06, "charge": -0.58}, {"atoms": "Ge2–Ge1", "group": "GeH₃", "length_ang": 2.444, "bond_order": 0.96, "charge": 0.25, "angle_from_the_leaving_atom": 74}, {"atoms": "Ge2–Ge3", "group": "GeH₃", "length_ang": 2.44, "bond_order": 0.98, "charge": 0.26, "angle_from_the_leaving_atom": 75}, {"atoms": "Ge2–O11", "group": "OH", "length_ang": 1.867, "bond_order": 0.68, "charge": -0.85, "hydrogen_bonds_accepted": 1, "angle_from_the_leaving_atom": 177}, {"atoms": "Ge2–H17", "group": "H", "length_ang": 1.548, "bond_order": 0.93, "charge": -0.09, "angle_from_the_leaving_atom": 79}], "other_imaginary_modes_counted_as_real_per_cm": ["15i"]}, {"point": "intermediate 1", "what": "an intermediate with the bond broken and a new group on the centre", "molecules": "C₄H₁₂N⁺ + Ge₃H₈O + H⁻ + 3 H₂O", "free_energy_at_25_C_kJ_per_mol": {"ωB97M-V": 108.9, "PBE0-D3(BJ)": 105.8, "r²SCAN-D4": 105.7, "LC-ωPBE-D3(BJ)": 114.6, "ωB97M-V in C-PCM": 106.9}, "energy_without_thermal_terms_by_ωB97M-V_kJ_per_mol": 51.0, "centre": "Ge2", "centre's_charge": 0.56, "centre's_neighbours": [{"atoms": "Ge2–H4", "group": "H, which leaves", "length_ang": 3.533, "bond_order": 0, "charge": -0.59}, {"atoms": "Ge2–Ge1", "group": "GeH₃", "length_ang": 2.443, "bond_order": 0.97, "charge": 0.25, "angle_from_the_leaving_atom": 72}, {"atoms": "Ge2–Ge3", "group": "GeH₃", "length_ang": 2.448, "bond_order": 0.95, "charge": 0.24, "angle_from_the_leaving_atom": 117}, {"atoms": "Ge2–O5", "group": "OH", "length_ang": 1.83, "bond_order": 0.75, "charge": -0.87, "hydrogen_bonds_accepted": 1, "angle_from_the_leaving_atom": 39}, {"atoms": "Ge2–H17", "group": "H", "length_ang": 1.549, "bond_order": 0.93, "charge": -0.1, "angle_from_the_leaving_atom": 127}]}, {"point": "saddle 1", "what": "Between the two ends of its descents, H21 moves from O5 to H4.", "unstable_mode_per_cm": "1152i", "that_mode_mostly_changes": ["H4–H21", "O5–H21"], "free_energy_at_25_C_kJ_per_mol": {"ωB97M-V": 108.3, "PBE0-D3(BJ)": 102.3, "r²SCAN-D4": 98.5, "LC-ωPBE-D3(BJ)": 112.1, "ωB97M-V in C-PCM": 107.3}, "energy_without_thermal_terms_by_ωB97M-V_kJ_per_mol": 62.2, "note": "By ωB97M-V, with the thermal terms, it lies under a neighbouring minimum, and so is no barrier from that side.", "centre": "Ge2", "centre's_charge": 0.55, "centre's_neighbours": [{"atoms": "Ge2–H4", "group": "H, which leaves", "length_ang": 3.388, "bond_order": 0, "charge": -0.47}, {"atoms": "Ge2–Ge1", "group": "GeH₃", "length_ang": 2.447, "bond_order": 0.95, "charge": 0.24, "angle_from_the_leaving_atom": 118}, {"atoms": "Ge2–Ge3", "group": "GeH₃", "length_ang": 2.446, "bond_order": 0.96, "charge": 0.24, "angle_from_the_leaving_atom": 73}, {"atoms": "Ge2–O5", "group": "OH", "length_ang": 1.815, "bond_order": 0.79, "charge": -0.87, "hydrogen_bonds_accepted": 2, "angle_from_the_leaving_atom": 38}, {"atoms": "Ge2–H17", "group": "H", "length_ang": 1.552, "bond_order": 0.93, "charge": -0.1, "angle_from_the_leaving_atom": 127}], "other_changing_bonds": [{"atoms": "H4–H21", "length_ang": 1.098, "bond_order": 0.42}, {"atoms": "O5–H21", "length_ang": 1.16, "bond_order": 0.47}]}, {"point": "the products' complex", "molecules": "C₄H₁₂N⁺ + Ge₃H₇O⁻ + H₂ + 3 H₂O", "free_energy_at_25_C_kJ_per_mol": {"ωB97M-V": 12.1, "PBE0-D3(BJ)": 17.1, "r²SCAN-D4": 7.3, "LC-ωPBE-D3(BJ)": 14.6, "ωB97M-V in C-PCM": 14.0}, "energy_without_thermal_terms_by_ωB97M-V_kJ_per_mol": -17.4, "centre": "Ge2", "centre's_charge": 0.57, "centre's_neighbours": [{"atoms": "Ge2–H4", "group": "H₂, which leaves", "length_ang": 5.31, "bond_order": 0, "charge": -0.0}, {"atoms": "Ge2–Ge1", "group": "GeH₃", "length_ang": 2.454, "bond_order": 0.94, "charge": 0.21}, {"atoms": "Ge2–Ge3", "group": "GeH₃", "length_ang": 2.451, "bond_order": 0.94, "charge": 0.21}, {"atoms": "Ge2–O13", "group": "O", "length_ang": 1.781, "bond_order": 0.88, "charge": -0.97, "hydrogen_bonds_accepted": 3}, {"atoms": "Ge2–H17", "group": "H", "length_ang": 1.559, "bond_order": 0.91, "charge": -0.12}], "imaginary_modes_counted_as_real_per_cm": ["24i"]}], "barrier": {"at_25_C_kJ_per_mol": {"ωB97M-V": 109.5, "PBE0-D3(BJ)": 111.5, "r²SCAN-D4": 116.7, "LC-ωPBE-D3(BJ)": 114.6, "ωB97M-V in C-PCM": 125.0}, "range_over_the_methods_kJ_per_mol": 15.5, "that_range_as_percent_of_ωB97M-V's_barrier": 14, "by_ωB97M-V_it_runs": "from the separate reactants to held point 1", "its_parts_by_ωB97M-V_kJ_per_mol": {"energy_in_a_vacuum": 129.1, "the_continuum": -64.7, "zero_point_energy": -4.8, "thermal_enthalpy": 4.2, "minus_T_times_entropy": 45.7}, "the_same_rise_by_the_structures'_B3LYP-D4_kJ_per_mol": 129.8}, "rates": [{"celsius": 25, "barrier_by_ωB97M-V_kJ_per_mol": 109.5, "log10_of_the_rate_per_second_with_1_mol_per_L_of_etchant_with_its_parts_together": {"ωB97M-V": -6.4, "PBE0-D3(BJ)": -6.7, "r²SCAN-D4": -7.6, "LC-ωPBE-D3(BJ)": -7.3, "ωB97M-V in C-PCM": -9.1}}, {"celsius": 80, "barrier_by_ωB97M-V_kJ_per_mol": 119.4, "log10_of_the_rate_per_second_with_1_mol_per_L_of_etchant_with_its_parts_together": {"ωB97M-V": -4.8, "PBE0-D3(BJ)": -4.9, "r²SCAN-D4": -5.7, "LC-ωPBE-D3(BJ)": -5.6, "ωB97M-V in C-PCM": -6.9}}], "another_path": {"mechanism": "direct: no adduct of the new group was found to lie on the path", "points": ["the reactants' complex", {"point": "saddle 2", "what": "Between the two ends of its descents, Ge2–O11 forms, Ge2–H4 breaks and H37 moves from O12 to H4.", "unstable_mode_per_cm": "846i", "that_mode_mostly_changes": ["O12–H37", "H4–H37"], "free_energy_at_25_C_kJ_per_mol": {"ωB97M-V": 123.9, "PBE0-D3(BJ)": 117.8, "r²SCAN-D4": 113.4, "LC-ωPBE-D3(BJ)": 124.2, "ωB97M-V in C-PCM": 128.4}, "energy_without_thermal_terms_by_ωB97M-V_kJ_per_mol": 81.6, "centre": "Ge2", "centre's_charge": 0.48, "centre's_neighbours": [{"atoms": "Ge2–H4", "group": "H₂, which leaves", "length_ang": 2.226, "bond_order": 0.17, "charge": -0.32}, {"atoms": "Ge2–Ge1", "group": "GeH₃", "length_ang": 2.435, "bond_order": 0.97, "charge": 0.26, "angle_from_the_leaving_atom": 79}, {"atoms": "Ge2–Ge3", "group": "GeH₃", "length_ang": 2.436, "bond_order": 0.96, "charge": 0.27, "angle_from_the_leaving_atom": 78}, {"atoms": "Ge2–O11", "group": "OH", "length_ang": 1.915, "bond_order": 0.58, "charge": -0.87, "hydrogen_bonds_accepted": 1, "angle_from_the_leaving_atom": 177}, {"atoms": "Ge2–H17", "group": "H", "length_ang": 1.535, "bond_order": 0.94, "charge": -0.09, "angle_from_the_leaving_atom": 81}], "other_changing_bonds": [{"atoms": "H4–H37", "length_ang": 0.984, "bond_order": 0.52}, {"atoms": "O12–H37", "length_ang": 1.288, "bond_order": 0.37}]}, "the products' complex"], "barrier_at_25_C_kJ_per_mol": {"ωB97M-V": 123.9, "PBE0-D3(BJ)": 117.8, "r²SCAN-D4": 113.4, "LC-ωPBE-D3(BJ)": 124.2, "ωB97M-V in C-PCM": 128.4}}, "net_reaction": {"about": "That bond's reaction with the neutral reagent, between separate molecules in the continuum with no explicit water, each at 1 mol/L but for water, which is pure. Against eight measured equilibria, ωB97M-V's net reactions are 28 kJ/mol (109%) too favourable for the four in which HF replaces a borate's OH, and 6 (47%) off on average for the rest.", "smiles": "O + [GeH3][GeH2][GeH3] >> [H][H] + [OH][GeH]([GeH3])[GeH3]", "free_energy_at_25_C_kJ_per_mol": {"ωB97M-V": 6.4, "PBE0-D3(BJ)": 11.6, "r²SCAN-D4": 1.1, "LC-ωPBE-D3(BJ)": 10.6, "CCSD(T)": 9.6, "ωB97M-V in C-PCM": 5.1}, "energy_without_thermal_terms_by_ωB97M-V_kJ_per_mol": 19.8}, "starts_in_the_search": 8570, "doubts": ["Some of these results are doubtful; see the notes after them."], "series": ["Ge–H, with H or GeH₃ on the centre, in which what changes is the number of GeH₃ groups on the centre", "MH–H with two M′H₃ groups, in which what changes is the elements M and M′", "GeH(GeH₃)₂–H with each etchant"], "structures_ang": {"the separate cluster": ["Ge 0.078 -1.775 1.013", "Ge -0.942 0.286 0.205", "Ge 0.616 1.564 -1.163", "H 1.325 -1.458 1.865", "H -0.905 -2.591 1.881", "H 0.518 -2.656 -0.175", "H -2.202 -0.053 -0.624", "H -1.400 1.145 1.406", "H -0.028 2.865 -1.689", "H 1.074 0.728 -2.376", "H 1.867 1.945 -0.344"], "the reactants' complex": ["Ge 2.894 2.490 -1.649", "Ge 1.195 1.062 -2.652", "Ge -1.001 2.113 -2.592", "H 1.158 -0.303 -1.930", "O 1.634 0.922 2.446", "C -0.151 -2.472 0.249", "N -1.427 -1.693 0.144", "C -2.469 -2.319 1.021", "C -1.185 -0.281 0.588", "C -1.900 -1.696 -1.278", "O 0.474 -0.881 3.930", "O 2.917 -0.499 0.667", "O -0.023 2.729 1.533", "H 4.283 1.818 -1.685", "H 2.986 3.819 -2.430", "H 2.549 2.818 -0.184", "H 1.575 0.781 -4.125", "H -2.107 1.154 -3.078", "H -1.362 2.576 -1.166", "H -1.005 3.356 -3.508", "H 2.301 1.390 2.970", "H -0.346 -3.504 -0.065", "H 0.592 -2.005 -0.407", "H 0.190 -2.443 1.290", "H -2.636 -3.349 0.684", "H -3.392 -1.733 0.936", "H -2.104 -2.309 2.055", "H -2.119 0.282 0.483", "H -0.860 -0.297 1.632", "H -0.406 0.153 -0.045", "H -1.130 -1.226 -1.900", "H -2.834 -1.125 -1.335", "H -2.065 -2.735 -1.588", "H 0.915 -0.158 3.361", "H -0.460 -0.633 3.969", "H 2.410 0.065 1.344", "H 2.385 -0.457 -0.141", "H -0.103 2.563 0.583", "H 0.630 2.026 1.870"], "held point 1": ["Ge 1.216 2.270 1.334", "Ge 2.143 0.021 1.569", "Ge 0.653 -1.906 1.402", "H 0.121 0.388 3.899", "O 1.158 -1.332 5.362", "C -2.024 0.846 -3.365", "N -1.367 0.231 -2.167", "C -2.198 0.504 -0.949", "C -0.003 0.823 -1.984", "C -1.243 -1.249 -2.370", "O 3.285 -0.232 0.114", "O 2.577 -1.617 -2.137", "O -2.172 0.783 3.011", "H 1.883 2.953 0.117", "H -0.303 2.241 1.093", "H 1.510 3.118 2.587", "H 3.076 -0.078 2.800", "H 1.004 -2.721 0.139", "H 0.827 -2.821 2.631", "H -0.818 -1.474 1.311", "H 0.738 -0.634 4.761", "H -1.408 0.635 -4.247", "H -2.101 1.928 -3.203", "H -3.021 0.405 -3.481", "H -3.188 0.057 -1.097", "H -1.701 0.057 -0.081", "H -2.282 1.590 -0.822", "H 0.583 0.633 -2.890", "H -0.109 1.899 -1.811", "H 0.469 0.341 -1.122", "H -0.758 -1.682 -1.487", "H -0.634 -1.427 -3.264", "H -2.248 -1.669 -2.500", "H 3.807 0.564 -0.072", "H 1.307 -2.082 4.765", "H 1.669 -1.910 -1.973", "H 2.815 -1.106 -1.324", "H -1.240 0.620 3.365", "H -2.024 1.033 2.086"], "intermediate 1": ["Ge -1.805 -2.629 2.402", "Ge -0.038 -3.068 0.773", "Ge -0.779 -2.958 -1.558", "H 0.714 -0.016 2.386", "O 1.346 -1.897 1.023", "C -1.759 2.265 -1.934", "N -0.990 1.737 -0.762", "C -1.872 0.847 0.061", "C 0.191 0.951 -1.247", "C -0.512 2.880 0.081", "O 2.459 1.674 2.076", "O 2.866 -1.295 -1.098", "O 3.722 1.282 -0.388", "H -2.536 -1.308 2.108", "H -2.836 -3.777 2.322", "H -1.245 -2.583 3.838", "H 0.601 -4.454 1.038", "H 0.373 -2.507 -2.481", "H -1.250 -4.355 -2.017", "H -1.952 -1.974 -1.736", "H 1.068 -1.084 1.591", "H -2.613 2.842 -1.559", "H -1.094 2.906 -2.526", "H -2.105 1.416 -2.534", "H -2.209 0.014 -0.567", "H -1.288 0.470 0.908", "H -2.728 1.434 0.413", "H 0.722 0.552 -0.377", "H 0.843 1.618 -1.821", "H -0.172 0.132 -1.878", "H -1.385 3.442 0.433", "H 0.134 3.520 -0.533", "H 0.050 2.474 0.930", "H 1.738 0.966 2.213", "H 3.084 1.525 2.803", "H 2.273 -1.326 -1.863", "H 2.283 -1.522 -0.321", "H 3.424 0.390 -0.678", "H 3.276 1.416 0.480"], "saddle 1": ["Ge -2.546 -1.940 -0.463", "Ge -2.341 0.437 -1.010", "Ge -2.664 1.906 0.918", "H 0.616 1.978 -0.406", "O -0.721 0.764 -1.760", "C 2.861 -0.262 1.184", "N 1.772 -1.271 1.390", "C 2.275 -2.384 2.256", "C 0.600 -0.610 2.050", "C 1.345 -1.821 0.062", "O -0.879 2.893 -3.479", "O 0.238 -1.217 -3.298", "O -0.008 4.309 -1.132", "H -4.030 -2.366 -0.541", "H -1.747 -2.810 -1.458", "H -2.039 -2.251 0.959", "H -3.382 0.792 -2.104", "H -1.715 1.553 2.080", "H -2.448 3.388 0.545", "H -4.114 1.752 1.431", "H -0.028 1.370 -1.054", "H 2.470 0.544 0.551", "H 3.708 -0.759 0.695", "H 3.161 0.130 2.163", "H 2.581 -1.964 3.221", "H 1.464 -3.110 2.395", "H 3.129 -2.857 1.756", "H -0.191 -1.356 2.184", "H 0.250 0.202 1.403", "H 0.924 -0.214 3.020", "H 0.955 -0.999 -0.546", "H 2.216 -2.279 -0.422", "H 0.564 -2.570 0.231", "H -0.607 3.552 -2.808", "H -0.861 2.054 -2.952", "H -0.143 -2.020 -2.912", "H -0.104 -0.483 -2.715", "H 0.246 3.396 -0.809", "H -0.807 4.522 -0.625"], "the products' complex": ["Ge -0.094 -3.188 -0.671", "Ge -1.049 -1.396 -2.050", "Ge 0.629 -0.568 -3.633", "H -2.439 2.490 1.291", "O -4.036 0.779 -1.786", "C 2.830 1.034 2.378", "N 1.605 0.569 1.652", "C 1.100 -0.695 2.279", "C 1.942 0.312 0.214", "C 0.542 1.624 1.734", "O -2.515 -0.804 1.312", "O -0.590 2.270 -1.621", "O -1.659 -0.055 -1.050", "H -0.126 -4.534 -1.433", "H -0.877 -3.388 0.648", "H 1.377 -2.911 -0.294", "H -2.235 -1.998 -2.862", "H 0.106 0.648 -4.434", "H 1.022 -1.662 -4.655", "H 1.922 -0.126 -2.914", "H -4.665 0.143 -1.416", "H 3.595 0.251 2.307", "H 2.566 1.216 3.426", "H 3.184 1.958 1.906", "H 0.861 -0.491 3.329", "H 0.203 -1.016 1.739", "H 1.884 -1.458 2.204", "H 1.034 -0.022 -0.298", "H 2.307 1.244 -0.231", "H 2.713 -0.466 0.170", "H 0.308 1.799 2.791", "H 0.925 2.539 1.268", "H -0.344 1.266 1.200", "H -2.167 -0.524 0.403", "H -2.084 -1.655 1.478", "H -0.989 1.366 -1.404", "H -0.522 2.277 -2.587", "H -3.137 2.741 1.120", "H -3.126 0.433 -1.507"], "saddle 2": ["Ge 1.822 2.093 -1.140", "Ge 1.757 0.790 0.916", "Ge 3.754 0.792 2.311", "H 3.183 -0.400 -0.312", "O 0.678 -3.324 -0.191", "C -3.625 -0.453 -1.571", "N -2.309 -0.210 -0.897", "C -2.263 -0.962 0.399", "C -2.150 1.257 -0.628", "C -1.198 -0.676 -1.787", "O 0.473 1.721 1.991", "O 2.346 -1.954 -1.741", "O -0.649 0.095 3.828", "H 1.406 1.251 -2.362", "H 0.883 3.320 -1.058", "H 3.258 2.607 -1.380", "H 0.971 -0.528 0.867", "H 3.545 1.643 3.587", "H 4.124 -0.641 2.750", "H 4.949 1.381 1.533", "H 1.288 -2.791 -0.787", "H -4.426 -0.105 -0.908", "H -3.641 0.105 -2.515", "H -3.726 -1.528 -1.761", "H -2.384 -2.031 0.184", "H -3.079 -0.605 1.038", "H -1.294 -0.776 0.875", "H -1.191 1.417 -0.125", "H -2.976 1.584 0.015", "H -2.175 1.791 -1.585", "H -1.330 -1.748 -1.978", "H -0.245 -0.495 -1.279", "H -1.242 -0.111 -2.725", "H -0.218 0.704 3.171", "H 0.837 2.550 2.337", "H 1.856 -1.418 -2.384", "H 2.820 -1.066 -0.938", "H 0.186 -2.656 0.308", "H -0.012 -0.625 3.943"]}, "notes_on_the_results": {"doubts": ["The highest point of the climb is held point 1, and no saddle, so the barrier is only a rough one."]}, "run_times": ["search by a learned potential (OrbMol-v2) plus a model of solvation (39 atoms): 1,374 s on 32 vCPUs (AMD EPYC).", "convergence of saddles, with the descents to their ends, by B3LYP-D4 in C-PCM water, in PySCF, 3 runs (39 atoms): 1,461 to 1,751 s each on 16 vCPUs (AMD EPYC).", "relaxation of the lowest candidates by B3LYP-D4 in C-PCM water, in PySCF, 3 runs (39 atoms): 1,026 to 1,127 s each on 16 vCPUs (AMD EPYC).", "vibrations by B3LYP-D4 in C-PCM water, in PySCF, 6 runs (39 atoms): 1,531 to 2,170 s each on 32 vCPUs (AMD EPYC).", "search by a learned potential (OrbMol-v2) plus a model of solvation, 3 runs (11 to 28 atoms): 18 to 2,044 s each on 16 vCPUs (AMD EPYC).", "relaxation of the lowest candidates by B3LYP-D4 in C-PCM water, in PySCF, 4 runs (2 to 12 atoms): 12 to 58 s each on 4 vCPUs (AMD EPYC).", "vibrations by B3LYP-D4 in C-PCM water, in PySCF, 3 runs (2 to 11 atoms): 4 to 227 s each on 4 vCPUs (AMD EPYC).", "relaxation of the lowest candidates by B3LYP-D4 in C-PCM water, in PySCF (28 atoms): 419 s on 8 vCPUs (AMD EPYC).", "vibrations by B3LYP-D4 in C-PCM water, in PySCF, 2 runs (12 to 28 atoms): 214 to 659 s each on 16 vCPUs (AMD EPYC).", "search by a learned potential (OrbMol-v2) plus a model of solvation, 2 runs (2 to 3 atoms): 10 to 13 s each on 4 vCPUs (AMD EPYC).", "def2-TZVPD single points in PySCF, in four functionals in SMD water, and in ωB97M-V also in C-PCM and a vacuum, 6 runs (39 atoms): 1,289 to 1,764 s each on 8 vCPUs (AMD EPYC, Intel Xeon).", "def2-TZVPD single points in PySCF, in four functionals in SMD water, and in ωB97M-V also in C-PCM and a vacuum, 5 runs (2 to 28 atoms): 5 to 758 s each on 4 vCPUs (AMD EPYC)."]}